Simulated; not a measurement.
{"formula": "GdRuB2", "space_group": "Pnma", "property": "Mössbauer parameters", "of": {"nucleus": "155Gd"}, "method": {"name": "r²SCAN", "program": "dft", "known_error": "In our tests its isomer shifts missed 17 measured ones by 0.02 mm/s on average, of a range of 0.7."}, "notes": ["The parameters are for atoms at rest. Velocities are for the γ ray of 86.5 keV. The coupling is eQVzz, for the ground level's tabulated quadrupole moment Q of +1270 mb (Stone, IAEA, INDC(NDS)-0833, 2021).", "The isomer shift is against a source in SmPd₃, from the density at the nucleus by a straight line that is fitted to the measured shifts of 17 sites. Thirteen of those sites are in closely related silicides, and none is in an oxide. In our tests on three metals, Vzz was 0.4 to 1.6 times the measured one.", "Spin–orbit coupling is left out, which can move the gradients at and beside Gd. In our tests it moved some heavy elements' by next to nothing, and Bi's in Bi₂Se₃ by over half.", "The gradients are those of the magnetic state, whose order, uneven filling of the orbitals or slight distortion can give a site a gradient or an asymmetry that the structure's symmetry forbids.", "The remaining notes are on the crystal's structure and ground state.", "r²SCAN can give a metal moments that are too large, or that the real one lacks, and can choose the wrong order."], "values": {"sites": {"Gd": {"isomer_shift_mm_per_s": 0.34, "quadrupole_coupling_mm_per_s": 4.47, "Vzz_1e21_V_per_m2": 10.1, "asymmetry": 0.49, "Vzz_axis": "towards a neighbouring Ru"}}}, "structure": {"cell": {"a": 5.913, "b": 5.338, "c": 6.404}, "sites": [["Gd", "4c", 0.0089, 0.25, 0.1607], ["Ru", "4c", 0.1852, 0.25, 0.6857], ["B", "8d", 0.126, 0.5856, 0.4606]], "relaxed_in": "r²SCAN", "starting_structure": "a calculated one from the Open Quantum Materials Database"}, "ground_state": {"method": "r²SCAN", "program": "dft", "energy_above_hull_meV_per_atom": 11, "magnetic_order": "ferromagnetic"}, "notes_on_the_results": {"notes": ["No hyperfine field is given, since in our tests at Eu and Gd its contact part was 3 to 8 times the whole measured field."]}, "run_times": {"this_property": ["r²SCAN single point with electric field gradients, 2 runs (16 atoms, spin-polarised): 47 s (448 k-points) and 1.9 min (900 k-points) on 16 vCPUs (AMD EPYC)."]}}